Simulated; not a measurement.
{"formula": "SrLa2O4", "space_group": "Fd-3m", "property": "Bader charges", "method": {"name": "r²SCAN, with Bader's analysis of the density", "program": "our DFT code", "known_error": "In our tests on over 100 crystals, our DFT code's and VASP's mean charges of an element differed by 0.01 e in the median, and by about 0.3 e at most, in perchlorates, where our DFT code's match a calculation with all the electrons."}, "notes": ["A Bader charge is not an oxidation state: in a salt it's usually smaller, and in an alloy it also counts how the atoms share the space.", "Our own script averages the atoms' charges, and gives any maximum of the density on a bond between two like atoms of a non-metal or metalloid to those atoms.", "The remaining notes are on the crystal's structure and ground state.", "The gap in r²SCAN is typically 20 to 30% too narrow, by our tests."], "caution": "The crystal's structure or ground state is in some doubt; see the notes after the results.", "values": {"mean_charges_e": {"Sr": 1.61, "La": 2.07, "O": -1.44}, "mean_basin_volumes_Å3": {"Sr": 21.7, "La": 19.2, "O": 19.3}}, "structure": {"origin_choice": 2, "cell": {"a": 10.321}, "sites": [["Sr", "8a", 0.125, 0.125, 0.125], ["La", "16d", 0.5, 0.5, 0.5], ["O", "32e", 0.264, 0.264, 0.264]], "relaxed_in": "r²SCAN", "starting_structure": "a calculated one from the Materials Project"}, "ground_state": {"method": "r²SCAN", "program": "our DFT code", "energy_above_hull_meV_per_atom": 72, "magnetic_order": "none"}, "notes_on_the_results": {"notes": ["The remaining notes are on the crystal's structure and ground state.", "Another structure of this formula, one from the Materials Project in space group Pnma, lies 30 meV per atom below the crystal."]}, "run_times": {"this_property": ["Our DFT code, r²SCAN single point with Bader charges (14 atoms, 5×5×5 k-mesh): 10 s on 4 vCPUs (AMD EPYC)."]}}